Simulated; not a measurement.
{"fragment": "Ni(CH2CHCH2)Cp", "formula": "NiC8H10", "covered_by": "CH2CHCH2*, 2 in the cell, or 2.1 a nm²", "abbreviations": {"Cp": "cyclopentadienyl, C5H5"}, "face": "NiAl(110)", "about": "Part of a network of reactions for the thermal atomic layer deposition of NiAl on itself. The slab was cut from the crystal at rev-vdW-DF2's lattice (a = 2.881 Å), and is 6.2 Å thick, with its lowest 50% of atoms held and Al and Ni outermost. In rev-vdW-DF2 it had the lowest surface energy of 8 endings of 5 low-index faces that aren't polar, each in its smallest cell, at chemical potentials midway between those of the film's equilibria with its two neighbouring solids. In rev-vdW-DF2's tests of this slab with Cl, CO and an adatom, a finer k-mesh than the energies' moved an energy of adsorption by up to 0.02 eV (1.2%), a wider cell (where the site was the same) by 0.01 eV (1.1%), and more held layers by 0.04 eV (2.9%), where the percentages are of those energies' mean size.", "method": "Plane-wave PAW DFT in our DFT code. rev-vdW-DF2 made the structures and vibrations, from starts that learned potentials proposed, and r²SCAN+rVV10, optB88-vdW and RPBE are single points on those structures. optB88-vdW is close kin to rev-vdW-DF2, so their agreement shows little. RPBE has no dispersion, so it binds large fragments too weakly, to the slab and to each other. A star marks what is adsorbed. Energies are electronic, with no zero-point energy unless they say so. PET-MAD ran with D3 dispersion. The slab is Al32Ni32, with its lowest 32 atoms held, in a cell of 0.94 nm² by 25 Å, with a dipole correction. Its k-mesh is 2×2 shifted for structures and 3×3 for energies, which are extrapolated from a Gaussian smearing of 0.2 eV. Each energy had a search for lower electronic states. rev-vdW-DF2's also tested for a magnet, and the other methods have spin only where it found one. In a bond or a structure the slab's atoms are marked (s) and the layer's (l), and z is from the slab's highest atom under the layer alone. Atoms count as bonded within 1.22 times the sum of their covalent radii plus 0.1 Å, and hollows of different stacking aren't told apart. Wavenumbers are with the slab held still, so by the reduced mass the stretch of a bond to one of its atoms is too low, by up to about half where that atom is much the lighter. The layer is held still too, so the stretch of a heavy atom's bond to one of its light atoms can be several times too low. The layer's copies are spectators, and whatever the equation names is added to them. Every structure has that same count, which stay whole on the slab but are arranged anew, and its energy is taken against the layer alone, as its own search arranged it, which needn't be the lowest way. What is added can squeeze the spectators into the rest of a small cell, which can cost more than on a wide face at this coverage. Only a metal atom that is added, bare or in a complex, may bond to spectators, and not if one of its ligands is their like. Any other bond to one counts as another species, and so as another step. Whether such a layer would form, or last at a process's temperature, isn't tested here.", "the_layer_alone_in_rev-vdW-DF2": {"copies_by_their_bonds": {"C to 1 Ni (×3)": 1, "C to 1 Al; C to 1 Ni (×2)": 1}}, "known_errors": ["Against 9 binding energies of H, O and small molecules on Ru, Rh and Ir, derived from measurements, the mean absolute error was 0.33 eV (29% of the mean size) in rev-vdW-DF2, 0.49 (43%) in r²SCAN+rVV10, 0.33 (29%) in optB88-vdW and 0.29 (25%) in RPBE. In rev-vdW-DF2, all of them were too strong. RPBE's error is mostly that of NH₃ and two alkanes, which it binds too weakly or not at all. In rev-vdW-DF2, 7 differences between them of over 0.2 eV (0.61 on average) were 25% off, and 100% had the right sign. So rev-vdW-DF2 missed our pass mark (0.2 eV and 25%, with differences under 50% off and 85% right in sign). Trends between faces are barely tested. No measured case had a halogen, a precursor or a large ligand, or was on Mo or a compound.", "In all 26 whole reactions that were checked against tabulated enthalpies (of metal halides, carbonyls and RuO₄), all four methods put the way from the gaseous precursor to the film too far uphill, by a mean 1.6 to 1.9 eV a molecule (47% to 57% of the mean size). Their spread doesn't show this error, and how it's shared among the steps is unknown.", "That check is of clean faces. Among spectators only two values were checked, water's binding among O on Ru and CO's barrier to burning among O on Rh (with 0.44 of a layer, against the measured 0.5), and the mean absolute error was 0.18 eV (20% of the mean size) in rev-vdW-DF2, 0.33 (37%) in r²SCAN+rVV10, 0.18 (21%) in optB88-vdW and 0.27 (30%) in RPBE. These are too few for a pass.", "A lower arrangement may exist. A fragment that is no step's reactant has seldom had such a start.", "Of 161 random states and tops on covered faces, a search twice as long from another seed found one lower by over 0.1 eV for 29 (18%), by 1.12 eV at most, and only a higher one for 25. It found one for 1 of the 2 that had none.", "In 14 random cases with no spin in the narrower cells, VASP's r²SCAN+rVV10 gave the saddles' heights over their two ends within 0.008 eV of this program's on average (1.0% of their mean size), and 0.04 eV at worst."], "search": "The learned potential PET-MAD relaxed 56 starts, and then 32 changes to the lowest. The starts brought the free molecule down onto the layer or into a hole in it, or took its poses from the clean face, so a lower form may lie behind a barrier. Another learned potential relaxed the lowest again. DFT relaxed 5 of the proposed structures.", "reaction": "Ni(CH2CHCH2)Cp(g) → Ni(CH2CHCH2)(Cp)*", "its_energy_eV": {"covered": {"rev-vdW-DF2": -0.71, "r²SCAN+rVV10": -0.78, "optB88-vdW": -0.9, "RPBE": 0.39, "range": "1.29 eV, 186% of their mean size (0.19 eV without RPBE)", "signs": "differ, but only by RPBE's"}, "clean": {"rev-vdW-DF2": -0.6, "r²SCAN+rVV10": -0.67, "optB88-vdW": -0.69, "RPBE": 0.18}}, "rise_from_the_clean_face_eV": {"rev-vdW-DF2": -0.11, "r²SCAN+rVV10": -0.11, "optB88-vdW": -0.2, "RPBE": 0.21, "range": "0.41 eV, 260% of their mean size (0.09 eV without RPBE)", "signs": "differ, but only by RPBE's"}, "in_rev-vdW-DF2": {"bonded": "it lies clear of the slab", "bonded_on_the_clean_face": "no bond to the slab", "bonds_to_the_slab_Å": "none, and the nearest contact is 2.70 Å", "own_bonds_Å": {"Ni1–C2": 2.0, "Ni1–C5": 1.93, "C2–C5": 1.42, "Ni1–C7": 1.99, "C5–C7": 1.42, "Ni1–C10": 2.17, "Ni1–C12": 2.15, "C10–C12": 1.41, "Ni1–C14": 2.08, "C12–C14": 1.45, "Ni1–C16": 2.1, "C14–C16": 1.42, "Ni1–C18": 2.07, "C10–C18": 1.44, "C16–C18": 1.43}, "bader_charge_e": -0.05, "bader_charges_e": {"Ni1": 0.55, "C2": -0.14, "C5": -0.09, "C7": -0.13, "C10": -0.1, "C12": -0.13, "C14": -0.12, "C16": -0.1, "C18": -0.12}, "work_function_eV": {"the_layer_alone": 4.02, "with_it": 3.88}, "wavenumbers_cm-1": "26 38 45 66 74 87 97 144 151 261 306 326 374 411 457 568 576 589 714 741 757 772 816 822 825 872 876 897 902 907 932 972 1006 1007 1035 1038 1108 1169 1203 1238 1326 1338 1367 1388 1423 1448 1462 2991 2998 3010 3066 3081 3096 3113 3130 3133 3154", "to_the_nearest_spectators_Å": ["H13–H(l) 2.29", "Ni1–H(l) 3.13"], "structure_Å": "Ni1 0.00 0.00 4.21; C2 0.17 -1.94 3.73; H3 0.03 -2.49 4.66; H4 -0.35 -2.34 2.86; C5 1.36 -1.18 3.51; H6 1.71 -0.98 2.49; C7 1.88 -0.51 4.65; H8 2.66 0.24 4.53; H9 1.83 -0.99 5.64; C10 -0.57 2.03 3.69; H11 -0.08 2.70 3.00; C12 -1.62 1.13 3.37; H13 -2.04 1.00 2.37; C14 -2.00 0.43 4.57; H15 -2.78 -0.32 4.65; C16 -1.21 0.93 5.65; H17 -1.27 0.62 6.69; C18 -0.28 1.86 5.09; H19 0.49 2.39 5.64; H(l) -2.27 -1.27 2.21; H(l) 2.05 1.44 2.34"}, "run_times": ["a search for a fragment's layers with the learned potential PET-MAD (144 atoms): 3,710 s on 16 vCPUs (Intel Xeon).", "anneals by molecular dynamics, and relaxations with a learned potential, and not DFT (80 atoms): 106 s on one shared H100.", "relaxations with a learned potential, and not DFT, 2 runs (80 to 99 atoms): 2 to 3 s each on one shared H100.", "rev-vdW-DF2 relaxation of a slab in our DFT code, 9 runs (80 to 99 atoms): 55 to 680 s each on 16 vCPUs (AMD EPYC, Intel Xeon).", "rev-vdW-DF2 single point on a slab in our DFT code, with a search for lower electronic states, 3 runs (80 to 99 atoms): 25 to 410 s each on 16 vCPUs (AMD EPYC, Intel Xeon).", "a search for a fragment's poses with the learned potential PET-MAD (83 atoms): 592 s on 16 vCPUs (AMD EPYC).", "a search for a fragment's poses among spectators with the learned potential PET-MAD (99 atoms): 392 s on 16 vCPUs (AMD EPYC).", "r²SCAN+rVV10 single point on a slab in our DFT code, with a search for lower electronic states, 2 runs (80 to 99 atoms): 130 to 194 s each on 16 vCPUs (AMD EPYC).", "optB88-vdW single point on a slab in our DFT code, with a search for lower electronic states, 2 runs (80 to 99 atoms): 47 to 62 s each on 16 vCPUs (AMD EPYC, Intel Xeon).", "RPBE single point on a slab in our DFT code, with a search for lower electronic states, 2 runs (80 to 99 atoms): 35 to 36 s each on 16 vCPUs (AMD EPYC).", "rev-vdW-DF2 force constants of an adsorbate by finite differences in our DFT code, 4 runs (99 atoms): 288 to 1,878 s each on 16 vCPUs (AMD EPYC, Intel Xeon)."]}